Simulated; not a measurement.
{"formula": "Pd4CuTe", "space_group": "Cmcm", "property": "orbital make-up of the electronic states", "method": {"name": "r²SCAN, with Löwdin's projections of the states", "program": "our DFT code", "known_error": "In our tests on 61 crystals, our DFT code and VASP agreed within 0.05 eV on a centre and 1 point on a share nine times in ten, but another choice of orbitals often changes a share by 10 to 60% of itself, and typically moves a centre by 0.1 eV, or by 0.3 for an early metal's d and 0.7 for a metal's p."}, "notes": ["Our DFT code projects the states on free atoms' orbitals, made orthogonal by Löwdin's method, and our own script averages over energy, so counts and shares are approximate.", "A shell's centre is the mean energy of the middle 80% of its filled states, over all its element's atoms, and its marks are the means around their 10% and 90% points. Its count includes its share of the bonds, so a formally empty shell has one too.", "Energies are from the Fermi level, and states are counted down to −12 eV, or −17 for Te 5s and Te 5p. A shell may have gaps between its marks, so its centre is a mean and needn't be a level. Weight in a distant band can pull a mark far out, and the centre too.", "Densities of states are of both spins, and are converged to about 5%, except beside narrow peaks and in dips. Those at the Fermi level are averaged over about 0.1 eV, so beside a steep edge they take in its tail.", "The rest of the states lies in shells that aren't named, such as most elements' outer s, or in no orbital, as between the atoms. Most metals' empty p shells aren't projected on, so their neighbours' counts and shares take in part of that weight.", "These states are calculated without spin–orbit coupling, which would split Te 5p."], "structure": {"cell": {"a": 4.065, "b": 12.255, "c": 7.502}, "sites": [["Pd", "4a", 0, 0, 0], ["Pd", "4c", 0, 0.1619, 0.25], ["Pd", "8f", 0, 0.3407, 0.0082], ["Cu", "4c", 0, 0.5133, 0.25], ["Te", "4c", 0, 0.8314, 0.25]], "relaxed_in": "r²SCAN", "starting_structure": "a calculated one from the Alexandria database"}, "values": {"filled_shells": {"Pd 4d": {"electrons_per_atom": 9.4, "centre_eV": -2.81, "lower_mark_eV": -4.9, "upper_mark_eV": -1.0}, "Cu 3d": {"electrons_per_atom": 9.8, "centre_eV": -2.1, "lower_mark_eV": -3.6, "upper_mark_eV": -1.0}, "Te 5s": {"electrons_per_atom": 1.7, "centre_eV": -12.56, "lower_mark_eV": -13.5, "upper_mark_eV": -3.9}, "Te 5p": {"electrons_per_atom": 3.9, "centre_eV": -5.3, "lower_mark_eV": -7.0, "upper_mark_eV": -1.1}}, "states_at_the_fermi_level_per_eV_per_atom": 0.62, "mean_states_per_eV_per_atom_in_ranges_from_the_fermi_level": {"−1.5 to 0 eV": 1.34, "−0.3 to 0 eV": 0.56, "0 to 0.3 eV": 0.45, "0 to 1.5 eV": 0.35}, "shares_at_the_fermi_level_percent": {"Pd 4d": 58, "Te 5p": 23, "Cu 3d": 6, "Te 5s": 2, "the rest": 11}, "states_at_the_fermi_level_per_eV_per_atom_of_its_element": {"Pd 4d": 0.53, "Cu 3d": 0.23, "Te 5s": 0.067, "Te 5p": 0.85}}, "ground_state": {"method": "r²SCAN", "program": "our DFT code", "energy_above_hull_meV_per_atom": 46, "magnetic_order": "none"}, "notes_on_the_results": {"notes": ["Within 1.5 eV of the Fermi level the density of states, per eV and atom and averaged over about 0.1 eV, is highest (2.42) at −1.20 eV. Within 1.5 eV of the Fermi level it is lowest (0.30) at +1.35 eV."]}, "run_times": {"this_property": ["Our DFT code, r²SCAN single point with density of states (12 atoms, 405 k-points, 2,601-point k-mesh for the density of states): 80 s on 16 vCPUs (Intel Xeon)."]}}